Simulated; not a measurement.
{"formula": "Ni2MnS4", "space_group": "Imma", "property": "magnetic ground state among collinear orders", "method": {"name": "r²SCAN", "program": "dft", "known_error": "On metals of V to Ni other than oxides and halides in our tests, it told rightly whether a magnet has a net moment or is an antiferromagnet in 82 of 96, made strong magnets' net moments 14% too large on average, and gave moments to 13 of 22 that have no magnetic order. Its competing phases and elements may have used any of our builds. Put on one zero, their energies agreed within 0.13 meV per atom in nine of ten, but about one magnetic run in fifty ended in another state."}, "notes": ["The moments are spins alone, and a site's is that within a sphere whose radius is about 0.4 of its atom's shortest bond.", "A label such as Ni1 counts that element's sites, in the structure's order.", "The polarisation is averaged over about 0.1 eV.", "Moments that are too large can reverse the polarisation's sign, as they do in iron.", "In our tests r²SCAN made most magnetic metals' net moments too large, a few by over half. A weak moment can be several times too large, and even a large one may not be real.", "Without a U, r²SCAN can turn an insulating sulfide or selenide with moments into a metal, as r²SCAN did GaV₄S₈ in our tests, though most such metals had no gap in HSE06 either."], "caution": "Some of these results are doubtful; see the notes after them.", "values": {"magnetic_order": "ferrimagnetic", "kind_of_order_is_decided_in_this_method": true, "net_moment_μB_per_formula_unit": 3.01, "magnetisation_T": 0.32, "site_moments_μB": {"Ni1": 0.8, "Ni2": -0.89, "Mn": 3.27, "S1": -0.09, "S2": -0.06}, "spin_polarisation_at_fermi_level_percent": 92, "list_of_orders": [{"order": "parallel spins on Mn with Ni2 opposed", "energy_meV_per_magnetic_atom": -12.9}, {"order": "parallel spins on Mn with Ni1 and Ni2 opposed (0.4 μB on Ni)", "energy_meV_per_magnetic_atom": 0}, {"order": "spins opposed in none of the Mn–Mn pairs at 3.36 Å and all at 5.84 Å (0.3 to 0.6 μB on Ni)", "energy_meV_per_magnetic_atom": 2.0}, {"order": "spins opposed in half of the Mn–Mn pairs at 3.36 Å and half at 5.84 Å (0.3 to 0.6 μB on Ni)", "energy_meV_per_magnetic_atom": 4.2}, {"order": "spins opposed in all of the Mn–Mn pairs at 3.36 Å and none at 5.84 Å (0.5 μB on Ni)", "energy_meV_per_magnetic_atom": 9.4}]}, "structure": {"cell": {"a": 6.762, "b": 6.843, "c": 9.62}, "sites": [["Ni", "4a", 0, 0, 0], ["Ni", "4e", 0, 0.25, 0.6251], ["Mn", "4c", 0.25, 0.25, 0.25], ["S", "8h", 0, 0.0092, 0.2423], ["S", "8i", 0.2339, 0.25, 0.0038]], "relaxed_in": "r²SCAN", "starting_structure": "a calculated one from the Alexandria database"}, "ground_state": {"method": "r²SCAN", "program": "dft", "energy_above_hull_meV_per_atom": 16}, "notes_on_the_results": {"notes": ["By their coarse meshes of k-points, the list's energies can be several meV off.", "Spins are parallel out to 3.42 Å, and opposed in all of the Ni1–Ni2 pairs at 3.98 Å and in all of the Mn–Ni2 pairs at 3.99 Å.", "This is the lowest state found from 26 collinear starts. The list's distances and energies, per Ni or Mn atom, are from rougher runs with fewer k-points, on the structure relaxed from parallel spins. With the two compared states relaxed and with the full k-points, the best other state whose large spins aren't parallel lies 19.5 meV per Ni or Mn atom higher. The list leaves out further states, from +8.7 up.", "It isn't a half-metal: the minority spin has a gap of 0.17 eV, but the Fermi level lies 0.09 eV below it."]}}